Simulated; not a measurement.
{"formula": "Pd6Ge2Sb", "space_group": "P-62m", "property": "orbital make-up of the electronic states", "method": {"name": "r²SCAN, with Löwdin's projections of the states", "program": "our DFT code", "known_error": "In our tests on 61 crystals, our DFT code and VASP agreed within 0.05 eV on a centre and 1 point on a share nine times in ten, but another choice of orbitals often changes a share by 10 to 60% of itself, and typically moves a centre by 0.1 eV, or by 0.3 for an early metal's d and 0.7 for a metal's p."}, "notes": ["Our DFT code projects the states on free atoms' orbitals, made orthogonal by Löwdin's method, and our own script averages over energy, so counts and shares are approximate.", "A shell's centre is the mean energy of the middle 80% of its filled states, over all its element's atoms, and its marks are the means around their 10% and 90% points. Its count includes its share of the bonds, so a formally empty shell has one too.", "Energies are from the Fermi level, and states are counted down to −12 eV, or −17 for Ge 4s, Ge 4p, Sb 5s and Sb 5p. A shell may have gaps between its marks, so its centre is a mean and needn't be a level. Weight in a distant band can pull a mark far out, and the centre too.", "Densities of states are of both spins, and are converged to about 5%, except beside narrow peaks and in dips. Those at the Fermi level are averaged over about 0.1 eV, so beside a steep edge they take in its tail.", "The rest of the states lies in shells that aren't named, such as most elements' outer s, or in no orbital, as between the atoms. Most metals' empty p shells aren't projected on, so their neighbours' counts and shares take in part of that weight.", "These states are calculated without spin–orbit coupling, which would split Sb 5p."], "structure": {"cell": {"a": 7.057, "c": 3.314}, "sites": [["Pd", "3f", 0.2996, 0, 0], ["Pd", "3g", 0.6202, 0, 0.5], ["Ge", "2c", "1/3", "2/3", 0], ["Sb", "1b", 0, 0, 0.5]], "relaxed_in": "r²SCAN", "starting_structure": "a calculated one from the Alexandria database"}, "values": {"filled_shells": {"Pd 4d": {"electrons_per_atom": 9.3, "centre_eV": -3.43, "lower_mark_eV": -5.5, "upper_mark_eV": -1.8}, "Ge 4s": {"electrons_per_atom": 1.5, "centre_eV": -9.24, "lower_mark_eV": -10.7, "upper_mark_eV": -2.3}, "Ge 4p": {"electrons_per_atom": 2.7, "centre_eV": -4.21, "lower_mark_eV": -6.3, "upper_mark_eV": -1.0}, "Sb 5s": {"electrons_per_atom": 1.5, "centre_eV": -10.69, "lower_mark_eV": -12.3, "upper_mark_eV": -2.9}, "Sb 5p": {"electrons_per_atom": 3.3, "centre_eV": -4.9, "lower_mark_eV": -6.9, "upper_mark_eV": -1.1}}, "states_at_the_fermi_level_per_eV_per_atom": 0.17, "mean_states_per_eV_per_atom_in_ranges_from_the_fermi_level": {"−1.5 to 0 eV": 0.34, "−0.3 to 0 eV": 0.17, "0 to 0.3 eV": 0.21, "0 to 1.5 eV": 0.36}, "shares_at_the_fermi_level_percent": {"Pd 4d": 43, "Ge 4p": 27, "Sb 5p": 13, "Ge 4s": 7, "Sb 5s": 1, "the rest": 8}, "states_at_the_fermi_level_per_eV_per_atom_of_its_element": {"Pd 4d": 0.11, "Ge 4s": 0.051, "Ge 4p": 0.21, "Sb 5s": 0.015, "Sb 5p": 0.2}}, "ground_state": {"method": "r²SCAN", "program": "our DFT code", "energy_above_hull_meV_per_atom": 36, "magnetic_order": "none"}, "notes_on_the_results": {"notes": ["Within 1.5 eV of the Fermi level the density of states, per eV and atom and averaged over about 0.1 eV, is highest (0.65) at the lower end of that range. Within 1.5 eV of the Fermi level it is lowest (0.15) at −0.05 eV."]}, "run_times": {"this_property": ["Our DFT code, r²SCAN single point with density of states (9 atoms, 396 k-points, 2,420-point k-mesh for the density of states): 25 s on 16 vCPUs (AMD EPYC)."]}}